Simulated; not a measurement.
{"material": "amorphous SiO₂/largely crystalline HfO₂ with an oxide layer of 50% Ti and 50% U", "family": "dipole layers between amorphous silica and largely crystalline hafnia", "design": {"dopant": "U", "codopant": "Ti", "share": 50}, "added_cations_1e14_per_cm2": {"Ti": 3.63, "U": 3.63}, "method": "Learned potentials made this structure. NEP89 quenched the two films, and PET-MAD relaxed them, and then, with every mass set to 25 u, melted the middle of the stack at 5000 K, held it at 3200 K for 4.5 ps, cooled it to 1400 K in 9 ps and then to 100 K, and relaxed it. r²SCAN at 500 eV (PAW, Γ point, dipole correction) then relaxed it for up to 12 steps, towards 0.12 eV/Å. Atoms tagged 0 stayed where the potentials put them, and those tagged 2 moved as one body. The undoped stacks' and crystalline oxides' values were calculated beforehand in the DFT code, with the same PAW files. A threshold shift is the vacuum step of a blank, which is the same stack with a layer of HfO₂, less this stack's.", "check_against_measurements": "This method missed its check: for six elements, differences between mean shifts were 0.32 V off, where 0.25 was allowed and predicting no change gives 0.44. That supports a large change's direction, and not its size. The other quantities are unchecked. Measured with Ti alone, in other stacks: about +0.25 V for 1 nm of its oxide (Maeng et al., Applied Physics Letters 96, 082905, 2010). No measured shift was compared for U.", "limits": "There is no silicon channel, gate metal or fixed charge, and the layer was put at the interface by hand. The potentials have no explicit long-range electrostatics. PET-MAD's energies favour large dipoles more than r²SCAN's do, so it probably exaggerates differences between layers. The slab's free faces can set its gap. The melt's height is fixed by an assumed volume for each oxide, which the added thickness mostly repeats.", "note": "This is one small glass. Its step scatters from glass to glass by 0.6 to 1.2 V, depending on the layer, so only the mean of many is a prediction. A state's shares are as the DFT code divides it among the atoms, and another division would give other shares.", "zero_of_the_shifts": "The blank only adds HfO₂ to HfO₂, which should shift nothing, yet its vacuum step lies 0.26 ± 0.05 V from that of the stack with no layer, for an unknown cause. So the zero of these shifts is unsure by about that much, and those from the blank were mostly more negative than the measured ones. This layer's mean shift is negative from the blank and positive from the stack with no layer, so the calculation doesn't show which way it moves a threshold.", "threshold_shift_of_all_cells_V": {"mean": -0.193, "standard_error": 0.068, "cells": 116, "mean_from_the_stack_with_no_layer": 0.072}, "r2SCAN": {"vacuum_step_hafnia_less_silica_eV": -0.886, "slab_gap_eV": 1.404, "highest_filled_state_shares": {"O": 0.94, "Si": 0.0, "Hf": 0.05, "U": 0.01, "Ti": 0.0}, "lowest_empty_state_shares": {"O": 0.08, "Si": 0.0, "Hf": 0.0, "U": 0.92, "Ti": 0.0}, "threshold_shift_V": -0.38, "largest_force_left_eV_per_angstrom": 0.286, "dopants": {"Ti": {"effective_coordination_number": 4.11, "oxygen_bond_angstrom": 1.839, "share_of_its_oxygens_on_Si": 0.29, "share_of_its_oxygens_on_Hf": 0.47}, "U": {"effective_coordination_number": 4.31, "oxygen_bond_angstrom": 1.999, "share_of_its_oxygens_on_Si": 0.21, "share_of_its_oxygens_on_Hf": 0.42}}, "Si_O_Si_bridges": 42, "oxygens_on_one_Si": 12, "O_O_bonds": 0}, "structure_from_the_learned_potentials": {"cell_angstrom": [10.5, 10.5, 30.0], "elements": "O O Si O O O O O O Si Si O Si Si Si O O O Si O O O Si O O O Si Si O O Si O O O Si O Si O O Si O O O O O Si O Si O Si Si O O Si Si Si O O O O O Si O O O O Si Si O O O O Hf O O Hf Hf O O Hf O O O Hf O O O O O O O O O Hf O O O Hf Hf O O Hf O Hf O O Hf O Hf O Hf O O O Hf O Hf Hf O O O O O Hf Hf O Hf Hf Hf Hf O O O O O O Hf O O O O Hf O O O O O O O O O U O O Ti O Ti O O U U O Ti O O U Ti O O O O O", "tags": "0111101110000010111110111110000101101110001000100110001101101110110101012112212111112221121122221122211112222121211112222211211211111122112222221111111111111111111111111111", "positions_angstrom": [[4.499, 5.243, 8.25], [1.846, 2.855, 10.088], [6.598, 4.364, 11.942], [8.086, 9.295, 13.091], [4.237, 6.37, 10.665], [5.368, 9.921, 8.079], [8.197, 4.464, 12.103], [9.472, 0.111, 9.815], [9.02, 6.823, 13.163], [0.792, 3.009, 8.9], [7.914, 2.068, 6.626], [8.447, 5.785, 8.759], [2.76, 0.124, 5.885], [0.438, 2.083, 6.115], [9.026, 6.748, 9.888], [2.792, 8.955, 5.472], [7.963, 7.514, 10.908], [9.985, 5.879, 10.899], [9.445, 5.441, 12.384], [9.815, 7.976, 9.156], [1.308, 9.561, 9.858], [0.823, 3.657, 5.731], [3.164, 6.46, 11.895], [6.011, 1.1, 10.077], [10.092, 8.787, 11.638], [8.873, 7.779, 17.124], [2.517, 9.238, 10.88], [3.788, 9.513, 8.273], [1.086, 4.467, 8.181], [6.609, 2.054, 5.621], [2.963, 7.455, 6.303], [6.306, 4.873, 10.41], [4.731, 3.863, 5.995], [5.863, 5.015, 13.226], [4.778, 5.075, 9.862], [4.02, 1.155, 5.467], [2.682, 3.56, 11.291], [5.915, 8.582, 14.166], [2.3, 7.77, 11.504], [8.201, 5.135, 7.302], [9.337, 1.757, 5.872], [6.716, 5.608, 6.733], [0.179, 1.266, 11.938], [8.079, 3.522, 7.33], [2.84, 0.066, 7.504], [6.01, 0.874, 8.495], [6.08, 2.817, 12.162], [5.057, 2.26, 6.153], [9.622, 5.495, 6.532], [9.579, 1.459, 10.732], [6.575, 1.404, 11.553], [3.342, 8.028, 7.78], [1.396, 0.926, 5.425], [5.08, 5.308, 6.72], [1.919, 9.378, 15.621], [8.741, 8.124, 12.246], [7.493, 1.018, 7.816], [2.566, 10.293, 12.107], [2.297, 5.069, 11.8], [1.676, 6.366, 6.32], [4.082, 3.755, 10.495], [6.776, 9.933, 13.77], [9.897, 2.726, 9.756], [4.261, 6.503, 5.922], [3.765, 9.482, 9.901], [10.445, 4.707, 13.406], [0.707, 5.04, 6.669], [10.265, 9.237, 10.08], [0.707, 1.94, 7.697], [2.589, 2.562, 12.577], [5.08, 1.998, 7.766], [6.054, 0.28, 12.588], [9.008, 4.75, 23.036], [5.853, 10.038, 20.773], [7.682, 3.36, 14.728], [3.756, 2.163, 24.141], [7.256, 2.164, 24.143], [8.607, 2.512, 17.579], [5.505, 6.112, 24.516], [2.067, 9.324, 19.257], [9.177, 5.47, 16.159], [9.233, 7.546, 20.622], [5.57, 10.423, 17.494], [9.196, 9.087, 19.234], [0.252, 8.886, 22.76], [9.009, 3.307, 24.565], [3.756, 8.885, 22.757], [6.436, 5.738, 15.796], [7.088, 0.331, 15.042], [3.76, 6.164, 22.558], [4.166, 3.998, 15.536], [1.211, 5.024, 16.23], [7.25, 8.884, 22.758], [9.001, 9.998, 23.043], [7.254, 6.165, 22.558], [9.002, 0.864, 24.516], [9.381, 0.2, 16.616], [0.478, 6.398, 20.453], [5.504, 10.002, 23.046], [7.261, 3.635, 22.75], [2.005, 3.305, 24.559], [0.507, 1.466, 20.549], [5.782, 2.208, 20.14], [3.685, 6.47, 20.386], [1.765, 10.28, 20.926], [0.256, 6.166, 22.556], [5.509, 4.752, 23.034], [5.505, 0.867, 24.522], [0.253, 7.409, 24.146], [2.034, 5.123, 20.956], [3.755, 7.41, 24.146], [2.035, 7.686, 20.648], [9.0, 8.553, 24.57], [4.944, 4.761, 20.788], [7.369, 0.958, 16.917], [7.709, 0.037, 18.75], [7.483, 6.469, 20.441], [0.254, 2.162, 24.14], [2.004, 6.11, 24.512], [3.758, 3.634, 22.748], [2.004, 0.863, 24.513], [0.252, 0.915, 22.557], [7.441, 7.99, 19.055], [7.311, 1.064, 20.516], [7.251, 7.409, 24.147], [2.836, 5.747, 18.573], [0.105, 6.759, 17.034], [2.004, 9.997, 23.041], [5.687, 9.002, 19.08], [9.133, 3.838, 19.064], [10.341, 2.599, 15.328], [8.97, 4.974, 20.88], [3.484, 0.788, 18.922], [0.492, 8.043, 18.714], [3.762, 0.915, 22.559], [2.004, 8.553, 24.569], [3.993, 3.04, 20.276], [9.008, 10.178, 20.93], [7.252, 0.915, 22.56], [0.256, 3.635, 22.746], [5.501, 8.556, 24.575], [2.008, 4.749, 23.034], [9.005, 6.112, 24.514], [5.507, 3.309, 24.561], [1.365, 0.095, 14.646], [5.927, 7.773, 17.058], [2.045, 10.157, 17.092], [0.988, 8.083, 15.822], [0.349, 2.763, 18.804], [0.254, 0.156, 18.92], [2.159, 2.43, 20.775], [0.252, 1.465, 17.038], [3.797, 8.374, 18.971], [1.981, 2.402, 16.84], [10.268, 4.377, 15.188], [7.551, 5.397, 18.636], [1.63, 1.021, 12.978], [3.433, 8.932, 15.271], [3.814, 3.41, 18.283], [3.937, 1.24, 17.13], [5.934, 3.685, 15.009], [3.757, 6.708, 13.384], [2.894, 4.67, 17.205], [3.611, 6.272, 16.266], [8.171, 1.566, 11.487], [4.773, 7.294, 15.18], [7.402, 6.627, 17.173], [5.57, 7.252, 20.438], [5.997, 2.425, 16.78], [4.112, 1.304, 15.326], [8.959, 2.327, 20.456], [10.409, 5.476, 18.719]]}, "structure_after_r2SCAN": {"cell_angstrom": [10.5, 10.5, 30.0], "elements": "O O Si O O O O O O Si Si O Si Si Si O O O Si O O O Si O O O Si Si O O Si O O O Si O Si O O Si O O O O O Si O Si O Si Si O O Si Si Si O O O O O Si O O O O Si Si O O O O Hf O O Hf Hf O O Hf O O O Hf O O O O O O O O O Hf O O O Hf Hf O O Hf O Hf O O Hf O Hf O Hf O O O Hf O Hf Hf O O O O O Hf Hf O Hf Hf Hf Hf O O O O O O Hf O O O O Hf O O O O O O O O O U O O Ti O Ti O O U U O Ti O O U Ti O O O O O", "tags": "0111101110000010111110111110000101101110001000100110001101101110110101012112212111112221121122221122211112222121211112222211211211111122112222221111111111111111111111111111", "positions_angstrom": [[4.499, 5.243, 8.25], [1.893, 2.751, 10.02], [6.566, 4.448, 11.922], [8.018, 9.307, 13.1], [4.19, 6.393, 10.632], [5.368, 9.921, 8.079], [8.145, 4.58, 12.188], [9.399, 0.199, 9.73], [9.112, 6.907, 13.12], [0.792, 3.009, 8.9], [7.914, 2.068, 6.626], [8.447, 5.785, 8.759], [2.76, 0.124, 5.885], [0.438, 2.083, 6.115], [8.985, 6.803, 9.852], [2.792, 8.955, 5.472], [7.933, 7.551, 10.898], [9.956, 5.932, 10.838], [9.456, 5.511, 12.332], [9.733, 8.047, 9.106], [1.236, 9.648, 9.767], [0.823, 3.657, 5.731], [2.992, 6.45, 11.732], [5.993, 1.153, 10.054], [10.021, 8.917, 11.569], [8.5, 7.712, 16.553], [2.418, 9.243, 10.79], [3.788, 9.513, 8.273], [1.086, 4.467, 8.181], [6.609, 2.054, 5.621], [2.963, 7.455, 6.303], [6.306, 4.951, 10.387], [4.731, 3.863, 5.995], [5.705, 5.098, 13.13], [4.774, 5.105, 9.849], [4.02, 1.155, 5.467], [2.68, 3.539, 11.197], [5.682, 8.515, 13.72], [2.13, 7.741, 11.294], [8.201, 5.135, 7.302], [9.337, 1.757, 5.872], [6.716, 5.608, 6.733], [0.166, 1.318, 11.826], [8.079, 3.522, 7.33], [2.84, 0.066, 7.504], [6.01, 0.874, 8.495], [6.045, 2.901, 12.096], [5.057, 2.26, 6.153], [9.622, 5.495, 6.532], [9.533, 1.526, 10.668], [6.558, 1.492, 11.511], [3.342, 8.028, 7.78], [1.396, 0.926, 5.425], [5.08, 5.308, 6.72], [1.694, 9.485, 15.398], [8.724, 8.189, 12.215], [7.493, 1.018, 7.816], [2.494, 10.242, 12.062], [2.182, 5.043, 11.58], [1.676, 6.366, 6.32], [4.098, 3.766, 10.457], [6.608, 9.874, 13.633], [9.887, 2.815, 9.741], [4.261, 6.503, 5.922], [3.721, 9.487, 9.891], [10.54, 4.728, 13.215], [0.707, 5.04, 6.669], [10.19, 9.325, 9.999], [0.707, 1.94, 7.697], [2.616, 2.591, 12.518], [5.08, 1.998, 7.766], [6.02, 0.344, 12.488], [8.64, 5.026, 22.772], [5.506, 10.299, 20.532], [7.107, 2.944, 14.687], [3.388, 2.439, 23.878], [6.888, 2.44, 23.88], [8.24, 2.671, 17.334], [5.138, 6.388, 24.253], [1.697, 9.533, 19.009], [9.166, 5.344, 15.737], [8.878, 7.818, 20.37], [5.128, 10.69, 17.303], [8.842, 9.375, 19.02], [-0.116, 9.163, 22.496], [8.641, 3.584, 24.302], [3.388, 9.162, 22.493], [6.128, 5.84, 15.676], [6.69, 0.139, 15.012], [3.392, 6.44, 22.294], [3.815, 4.391, 15.383], [1.134, 5.248, 16.131], [6.883, 9.161, 22.495], [8.633, 10.275, 22.779], [6.886, 6.442, 22.294], [8.634, 1.14, 24.252], [8.948, 0.279, 16.468], [0.12, 6.613, 20.183], [5.136, 10.278, 22.782], [6.893, 3.912, 22.486], [1.637, 3.582, 24.296], [0.134, 1.706, 20.297], [5.334, 2.475, 19.966], [3.369, 6.815, 20.195], [1.371, 10.533, 20.658], [-0.111, 6.443, 22.293], [5.141, 5.028, 22.771], [5.137, 1.143, 24.259], [-0.115, 7.685, 23.882], [1.699, 5.381, 20.696], [3.387, 7.686, 23.882], [1.631, 7.945, 20.384], [8.632, 8.83, 24.307], [4.598, 5.065, 20.55], [6.954, 1.164, 16.676], [7.267, 0.264, 18.527], [7.176, 6.704, 20.172], [-0.113, 2.439, 23.876], [1.636, 6.386, 24.249], [3.391, 3.91, 22.484], [1.637, 1.14, 24.249], [-0.116, 1.191, 22.293], [7.152, 8.19, 18.673], [6.903, 1.372, 20.27], [6.883, 7.686, 23.883], [2.594, 6.103, 18.432], [-0.213, 6.886, 16.721], [1.636, 10.274, 22.777], [5.383, 9.265, 18.856], [8.785, 4.061, 18.759], [9.884, 2.62, 15.068], [8.664, 5.234, 20.605], [3.004, 1.019, 18.707], [0.073, 8.257, 18.394], [3.394, 1.191, 22.295], [1.636, 8.829, 24.305], [3.565, 3.356, 20.13], [8.646, 10.473, 20.669], [6.884, 1.192, 22.296], [-0.111, 3.912, 22.482], [5.134, 8.833, 24.311], [1.64, 5.026, 22.771], [8.637, 6.388, 24.251], [5.139, 3.586, 24.297], [1.119, 0.21, 14.457], [5.585, 8.07, 16.705], [1.754, 10.269, 16.865], [0.763, 8.187, 15.56], [-0.001, 2.946, 18.471], [-0.109, 0.364, 18.668], [1.728, 2.718, 20.574], [-0.166, 1.575, 16.794], [3.482, 8.676, 18.823], [1.558, 2.479, 16.439], [10.393, 4.354, 14.986], [7.218, 5.577, 18.409], [1.603, 1.056, 12.849], [3.216, 9.107, 14.987], [3.347, 3.611, 18.103], [3.511, 1.504, 16.952], [5.499, 3.745, 14.874], [3.44, 6.694, 13.271], [2.716, 5.042, 17.062], [3.342, 6.69, 16.174], [8.151, 1.661, 11.455], [4.518, 7.427, 14.926], [6.984, 6.855, 16.973], [5.298, 7.532, 20.157], [5.55, 2.684, 16.732], [3.856, 1.677, 15.134], [8.576, 2.595, 20.166], [10.082, 5.676, 18.433]]}, "run_times": ["melt and quench of 2 cells with the learned potential PET-MAD, 64 runs (172 atoms): 2,239 to 7,518 s each on 4 vCPUs (AMD EPYC, Intel Xeon).", "r²SCAN relaxation, 127 runs (172 atoms): 419 to 7,161 s each on 16 vCPUs (AMD EPYC, Intel Xeon).", "HSE06 single point, 3 runs (172 atoms): 728 to 854 s each on 16 vCPUs (AMD EPYC)."]}